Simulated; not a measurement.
{"formula": "BaScIO6", "space_group": "P312", "property": "relaxed structure and formation energy", "method": {"name": "r²SCAN", "program": "our DFT code", "known_error": "On oxides and halides in our tests, it missed measured formation enthalpies by 0.07 eV per atom and volumes by 1% on average. Its competing phases and elements may have used any of our builds. Put on one zero, their energies agreed within 0.13 meV per atom in nine of ten, but about one magnetic run in fifty ended in another state."}, "notes": ["A learned potential took the relaxation's first steps, and DFT finished it. No distortion of lower symmetry was looked for, except any that an order of spins or orbitals brings, so the crystal may be unstable against one.", "The values with spin–orbit coupling rest on a further run, with no atom moved. All the others leave it out. In our tests on six compounds, our DFT code and VASP differed by 0.01 eV per atom on average in the coupling's effect on the formation energy.", "The hull is built from a list of measured and predicted phases of these elements, in the same method. Most of those were relaxed by a learned potential and then loosely by DFT, which in a few left the potential's cell as it was.", "In our tests the cohesive energies of 22 transition metals missed by 0.4 eV per atom on average, and a compound carries its elements' errors in proportion.", "The formation energy is relative to bcc Ba, hcp Sc (ferromagnetic in r²SCAN, unlike the real metal; the moments lower that metal by about 40 meV per Sc atom), solid I₂ and O₂ molecules.", "Our list of phases has no other structure of this formula, so none was compared.", "The gap in r²SCAN is typically 20 to 30% too narrow, by our tests."], "structure": {"cell": {"a": 5.383, "c": 5.669}, "sites": [["Ba", "1a", 0, 0, 0], ["Sc", "1d", "1/3", "2/3", 0.5], ["I", "1f", "2/3", "1/3", 0.5], ["O", "6l", 0.3979, 0.031, 0.6908]], "relaxed_in": "r²SCAN", "before_relaxation": {"source": "a calculated one, made by putting other elements into a structure from the Materials Project or the Crystallography Open Database and relaxing it with the learned potential PET-OMat", "space_group": "P312", "cell": {"a": 5.442, "c": 5.736}, "sites": [["Ba", "1a", 0, 0, 0], ["Sc", "1d", "1/3", "2/3", 0.5], ["I", "1f", "2/3", "1/3", 0.5], ["O", "6l", 0.3985, 0.0297, 0.6914]]}}, "values": {"formation_energy_eV_per_atom": -2.088, "energy_above_hull_meV_per_atom": 0, "cohesive_energy_eV_per_atom": 4.8, "band_gap_eV": 3.18, "gap_is_direct": true, "least_direct_gap_eV": 3.18, "density_g_per_cm3": 4.73, "volume_Å3_per_atom": 15.81, "magnetic_order": "none", "formation_energy_with_spin_orbit_eV_per_atom": -2.078, "band_gap_with_spin_orbit_eV": 3.18, "least_direct_gap_with_spin_orbit_eV": 3.18, "dimensions_of_bonding": 3, "is_polar": false, "nearest_neighbours_Å": {"I–O": 1.89, "Sc–O": 2.11, "Ba–O": 2.71}, "neighbours": {"Ba": "6 O at 2.71 Å [BaO₆ octahedron, angles 83 to 102°]", "Sc": "6 O at 2.11 Å [ScO₆ octahedron, angles 73 to 97°]", "I": "6 O at 1.89 Å [IO₆ octahedron, angles 83 to 97°]", "O": "1 I at 1.89 Å, 1 Sc at 2.11 Å (I–O–Sc 102°) and 1 Ba at 2.71 Å"}, "lowest_mixture_of_other_formulas": [{"formula": "Ba(IO3)2", "space_group": "C2/c", "share_of_atoms": 0.375, "formation_energy_eV_per_atom": -1.139, "structure_is_from": "the Materials Project"}, {"formula": "Sc2O3", "space_group": "Ia-3", "share_of_atoms": 0.278, "formation_energy_eV_per_atom": -3.857, "structure_is_from": "the Materials Project"}, {"formula": "Ba5I2O12", "space_group": "Pnma", "share_of_atoms": 0.264, "formation_energy_eV_per_atom": -2.07, "structure_is_from": "the Materials Project"}, {"formula": "O2", "space_group": "C2/m", "share_of_atoms": 0.083, "formation_energy_eV_per_atom": -0.028, "structure_is_from": "the Materials Project"}], "energy_above_that_mixture_meV_per_atom": -41}, "notes_on_the_results": {"notes": ["Through its 6 O, Ba shares corners with 6 Sc and 6 I. Through its 6 O, Sc shares edges with 3 I, and corners with 6 Ba. Through its 6 O, I shares edges with 3 Sc, and corners with 6 Ba.", "The relaxed crystal is itself among the listed phases, one from Alexandria.", "No moments survive from a start with parallel spins.", "The band gap is direct, at Γ."]}, "run_times": {"relaxation_and_ground_state": ["The learned potential PET-MAD, first guess at the structure, which DFT may not use (9 atoms): 9 s on 4 vCPUs (AMD EPYC).", "Our DFT code, r²SCAN single point, 2 runs (9 atoms): 11 s (7×7×7 k-mesh) and 14 s (81 k-points, spin-polarised) on 4 vCPUs (Intel Xeon).", "Our DFT code, r²SCAN relaxation (9 atoms, 81 k-points, 6 steps): 13 s on 4 vCPUs (Intel Xeon 6975P-C).", "Our DFT code, r²SCAN single point with band energies, 2 runs (9 atoms, 81 k-points): 9 s (bands at 15 k-points) and 12 s (bands at 65 k-points) on 4 vCPUs (AMD EPYC).", "Our DFT code, r²SCAN single point (9 atoms, 4×4×4 k-mesh): 7 s on 4 vCPUs (AMD EPYC).", "Our DFT code, r²SCAN+SOC single point with band energies (9 atoms, 4×4×4 k-mesh, bands at 9 k-points): 16 s on 4 vCPUs (AMD EPYC).", "Together these used 6.1 vCPU-minutes."]}}